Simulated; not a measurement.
{"formula": "Ba2LaF7", "space_group": "Cm", "property": "electric field gradients and quadrupole couplings", "method": {"name": "r²SCAN", "program": "dft", "known_error": "In our tests on 74 crystals, 83 quadrupole couplings of various elements lay typically 10% from the measured ones, and within 25% four times in five, though small ones can be far off."}, "notes": ["The gradients are for atoms at rest. Vzz is the tensor's principal value of largest size. A coupling is the size of eQVzz/h, for the isotope's tabulated quadrupole moment Q (Stone, IAEA, INDC(NDS)-0833, 2021). A site's number counts its element's sites in the structure's order.", "The remaining notes are on the crystal's structure and ground state.", "The gap of a halide in r²SCAN is typically 25 to 35% too narrow, by our tests."], "caution": "Some of these results are doubtful; see the notes after them.", "values": {"sites": {"Ba1": {"Vzz_1e21_V_per_m2": -9.36, "asymmetry": 0.28, "isotope": "137Ba", "quadrupole_coupling_size_MHz": 53.4, "highest_NQR_line_MHz": 27.1}, "Ba2": {"Vzz_1e21_V_per_m2": 10.2, "asymmetry": 0.11, "isotope": "137Ba", "quadrupole_coupling_size_MHz": 58.3, "highest_NQR_line_MHz": 29.2}, "La": {"Vzz_1e21_V_per_m2": 4.49, "asymmetry": 0.43, "Vzz_axis": "towards a neighbouring F", "isotope": "139La", "quadrupole_coupling_size_MHz": 22.4, "highest_NQR_line_MHz": 4.71}, "F1": {"Vzz_1e21_V_per_m2": -2.59, "asymmetry": 0.87}, "F2": {"Vzz_1e21_V_per_m2": -0.96, "asymmetry": 0.22}, "F3": {"Vzz_1e21_V_per_m2": -1.06, "asymmetry": 0.79}, "F4": {"Vzz_1e21_V_per_m2": 0.28, "asymmetry": 0.61}, "F5": {"Vzz_1e21_V_per_m2": 1.75, "asymmetry": 0.31}, "F6": {"Vzz_1e21_V_per_m2": 2.98, "asymmetry": 0.27}, "F7": {"Vzz_1e21_V_per_m2": -3.04, "asymmetry": 0.21}}}, "structure": {"cell": {"a": 7.52, "b": 4.152, "c": 10.691, "beta": 90.97}, "sites": [["Ba", "2a", 0, 0, 0], ["Ba", "2a", 0.34, 0, 0.3476], ["La", "2a", 0.6452, 0, 0.6557], ["F", "2a", 0.0044, 0, 0.5274], ["F", "2a", 0.0087, 0, 0.2456], ["F", "2a", 0.3233, 0, 0.6397], ["F", "2a", 0.33, 0, 0.0853], ["F", "2a", 0.6679, 0, 0.8893], ["F", "2a", 0.6709, 0, 0.4306], ["F", "2a", 0.9963, 0, 0.7588]], "relaxed_in": "r²SCAN", "starting_structure": "a calculated one from the Alexandria database"}, "ground_state": {"method": "r²SCAN", "program": "dft", "energy_above_hull_meV_per_atom": 58, "magnetic_order": "none"}, "notes_on_the_results": {"notes": ["Where the asymmetry is near 1, Vzz's sign and axis say little.", "The remaining notes are on the crystal's structure and ground state.", "The crystal's relaxation began in space group P1 with 10 atoms in the primitive cell, and ended within 0.03 Å of the higher symmetry of space group Cm.", "Another structure of this formula, one built by analogy with a form of Ba₂YF₇, in space group P2_1/c, lies 33 meV per atom below the crystal."]}, "run_times": {"this_property": ["r²SCAN single point with electric field gradients (10 atoms, 252 k-points): 14 s on 16 vCPUs (AMD EPYC)."]}}